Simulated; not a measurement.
{"formula": "Nd10S19", "space_group": "P4_2/n", "property": "point defect", "of": {"defect": "Cl on S's site", "site": ["S", "2a", 0.25, 0.25, 0.25]}, "method": {"name": "HSE06 supercell at one k-point, with the atoms held where r²SCAN left them after a search in PBEsol, and corrected for its size", "program": "VASP 6.6.1, with our DFT code for the band gap and the permittivities, and pydefect 0.10.1 for the correction"}, "notes": ["Only the nearest neighbours are listed, so longer bonds may be left out.", "A shallow level's depth isn't the hybrid's own, since the model takes its mass and permittivity from the study in r²SCAN.", "The remaining notes are on the crystal's structure and ground state.", "Nd is calculated as trivalent, with its 4f electrons held in the core, so their moment and levels are left out. Its PAW file is pslibrary's, regenerated with an added f projector that was set by agreement with VASP."], "caution": "Some of these results are doubtful; see the notes after them.", "structure": {"origin_choice": 2, "cell": {"a": 8.967, "c": 16.221}, "sites": [["Nd", "4e", 0.75, 0.25, 0.1142], ["Nd", "8g", 0.0408, 0.1517, 0.3774], ["Nd", "8g", 0.0557, 0.1455, 0.8973], ["S", "2a", 0.25, 0.25, 0.25], ["S", "4e", 0.75, 0.25, 0.4342], ["S", "8g", 0.0298, 0.6978, 0.2509], ["S", "8g", 0.049, 0.1517, 0.0737], ["S", "8g", 0.0532, 0.1482, 0.5619], ["S", "8g", 0.0779, 0.612, 0.7501]], "relaxed_in": "r²SCAN", "starting_structure": "a calculated one from the Materials Project"}, "values": {"host_band_gap_eV": 1.19, "stable_charges": [1, 0], "transition_levels": [{"charges": "+1/0", "above_valence_band_eV": 1.17, "below_conduction_band_eV": 0.02, "kind": "shallow donor"}]}, "ground_state": {"method": "r²SCAN", "program": "our DFT code", "energy_above_hull_meV_per_atom": 0, "magnetic_order_without_4f_moments": "none"}, "notes_on_the_results": {"notes": ["Charges from +1 to −1 were calculated, in a supercell of 116 atoms whose images lie 12.7 Å apart. There, at one mean-value k-point, away from Γ, VASP relaxed twelve defect structures with PBEsol, and then, with r²SCAN, the best at each charge that the defect held. A relaxation stops, often at its first step in the second functional, once it is predicted to gain under 4 meV more in the first or 8 meV in the second, and that gain is counted. One that runs out of steps may have up to 50 meV left. The size correction (after Kumagai and Oba) uses a static permittivity of 15.8 to 18.9 by axis. Of three sites it is on the one that is lowest at a charge of +1, by 0.23 and 0.26 eV in PBEsol. Its other charges were started only there, and on another site its levels may differ. Of the six sites that S has, only three were calculated.", "VASP then ran HSE06 on two of the defect's structures and on the perfect cell, with the atoms held. Those are the states that were stable in r²SCAN or might become so, and the hybrid hasn't tested any other charge. The valence-band top is the perfect cell's highest level, moved by r²SCAN's step from its k-point to the true top, and the gap of 1.2 eV is HSE06's by our DFT code. The 4f electrons of Nd are held in the core, so any band edge, level or trapping that they would bring is left out.", "As the Fermi level rises through the gap, the defect's charge goes from +1 to 0. (+1/0) is shallow: no deeper state of its electron was found, and a hydrogen-like model with a calculated band mass of 0.4 free-electron masses binds it by roughly 0.017 eV. No negative state was found to be stable in the gap.", "Counting from the valence-band top, the study from r²SCAN's energies, in the same gap, has (+1/0) shallow, about 0.017 eV from the conduction-band bottom by a hydrogen-like model.", "At a charge of +1, it has 4 Nd at 3.02 Å and 8 S at 3.22 to 3.45 Å, where S had 4 Nd at 2.93 Å and 8 S at 3.19 to 3.49 Å.", "In HSE06 some of the charge is in a band at a charge of 0, so that state is left out.", "At a charge of −1 the extra electrons spread widely from each of the search's usual starting structures that settled in PBEsol, whose conduction band lies too low. So four distorted starting structures were relaxed again at a k-point where that band lies 0.86 eV higher. None gave a settled structure with those electrons localised in the gap. A DX centre isn't ruled out.", "These further numbers aren't settled. A state at a charge of 0 isn't counted, since some of the charge is in a band. If it is counted, then by HSE06's own states, at +1 and 0, (+1/0) lies 0.13 eV inside the conduction band. The energy of so spread an electron depends on the cell. At its one k-point, the perfect crystal's lowest empty level lies 0.30 eV above the conduction-band bottom, and the electron gains up to 0.05 eV by exchange with itself.", "The remaining notes are on the crystal's structure and ground state.", "At its size, the gap in r²SCAN is typically 20 to 40% too narrow, by our tests, and can be under half the real one."], "on_the_method": {"known_error": "Twenty donors' levels were 0.13 eV from measured ones on average, but the eight deeper than 0.1 eV were 0.3 off and the worst 1.2."}}, "run_times": {"this_property": ["Our DFT code, r²SCAN single point (58 atoms, 8 k-points): 35 s on 4 vCPUs (AMD EPYC).", "Our DFT code, HSE06 single point (58 atoms, 4 k-points): 3.5 min on 32 vCPUs (AMD EPYC).", "Our DFT code, r²SCAN single point with band energies (58 atoms, 18 k-points, bands at 4 k-points): 19 s on 16 vCPUs (AMD EPYC).", "Our DFT code, r²SCAN DFPT Γ-point phonons, permittivity and Born charges with their ground state (58 atoms, 36 k-points, 144-point k-mesh for the field's response in a reduced basis): 18 min on one H100 GPU.", "pydefect, finite-size charge corrections, 12 runs: 2 to 3 s each on 4 vCPUs, summing to 29 s.", "Its runs, timed or not, include those on the perfect crystal, and the semilocal search for the defect's structures."]}}